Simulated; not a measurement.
{"formula": "Na4TlCe3S8", "space_group": "R-3m", "property": "plasma frequency and Fermi velocity", "method": {"name": "r²SCAN", "program": "The DFT code and BoltzTraP2 26.3.1", "known_error": "In our tests on 28 metals, its plasma frequencies missed the measured ones by 13% in the median and were mostly too high, most of all in the magnets Fe and FeSn, at 1.7 and 2.6 times the measured."}, "notes": ["BoltzTraP2 interpolated the bands from 1098 irreducible k-points. The sums over the Fermi surface are at 300 K, without spin–orbit coupling. The plasma frequency is Drude's, unscreened. All electrons are taken to have one mean free path λ, which isn't calculated. Correlations that make electrons heavier are left out.", "These are the figures of the magnetic order that is given, and can change much with that order.", "Where Ce's 4f states lie at the Fermi level, their correlation can make the real velocity and plasma frequency far lower.", "The remaining notes are on the crystal's structure and ground state.", "r²SCAN leaves the 4f electron of trivalent Ce at the Fermi level, which can make an insulator a metal. A partly filled 4f shell has several states in r²SCAN, and a calculation can end in one that is up to 0.1 eV per atom above the lowest.", "r²SCAN can give a metal moments that are too large, or that the real one lacks, and can choose the wrong order."], "caution": "The crystal's structure or ground state is in some doubt; see the notes after the results.", "values": {"plasma_frequency_eV": 1.11, "rms_fermi_velocity_1e5_m_per_s": 0.91, "resistivity_times_mean_free_path_1e-16_ohm_m2": 73.1, "lowest_plasma_frequency_eV": 0.39, "highest_plasma_frequency_eV": 1.33, "resistivity_times_mean_free_path_along_best_axis_1e-16_ohm_m2": 51.2, "resistivity_times_mean_free_path_along_worst_axis_1e-16_ohm_m2": 495, "spin_polarisation_of_current_percent": -16}, "structure": {"cell": {"a": 8.23, "c": 19.9}, "sites": [["Na", "3a", 0, 0, 0], ["Na", "9e", 0.5, 0, 0], ["Tl", "3b", 0, 0, 0.5], ["Ce", "9d", 0.5, 0, 0.5], ["S", "6c", 0, 0, 0.2448], ["S", "18h", 0.1629, 0.8371, 0.0884]], "relaxed_in": "r²SCAN", "starting_structure": "a calculated one from the Alexandria database"}, "ground_state": {"method": "r²SCAN", "program": "dft", "energy_above_hull_meV_per_atom": 37, "magnetic_order": "ferrimagnetic", "kind_of_order_is_decided_in_this_method": false}, "notes_on_the_results": {"notes": ["The plasma frequency is 1.33 eV in the ab plane and 0.39 along c, with a root mean square of 1.11.", "The resistivity times λ is 51.2 × 10⁻¹⁶ Ω m² in the ab plane and 495 along c, with a harmonic mean of 73.1.", "The mean plasma frequency is 0.72 eV for the majority spin and 0.84 eV for the minority spin, which add in squares. In these sums the two spins have 0.86 and 0.52 states per eV and atom, with root-mean-square velocities of 0.75 and 1.13 × 10⁵ m/s. With one relaxation time, the current's spin polarisation is 16%, in favour of the minority spin.", "The remaining notes are on the crystal's structure and ground state.", "The magnetic order is undecided, since the lowest states are too close to rank with confidence.", "The magnetic order is in doubt, since the runs that ranked the orders may have filled the orbitals differently.", "The ground state's Fermi level lies about 0.3 eV below a gap of about 0.5 eV, with 2 holes between them for every 16 atoms."]}, "run_times": {"this_property": ["r²SCAN single point with band energies, 8 runs (16 atoms, 8×8×8 k-mesh, spin-polarised): from 2.2 min (bands at 68 k-points) to 3.6 min (bands at 320 k-points) on 16 vCPUs (Intel Xeon), summing to 23 min.", "BoltzTraP2, band interpolation and Boltzmann transport, 4 runs (16 atoms, 5 bands): from 2 s (150 irreducible k-points) to 6 s (1,098 irreducible k-points) on 4 vCPUs, summing to 14 s.", "Together these used 6.2 vCPU-hours."]}}